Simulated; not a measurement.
{"formula": "LaYPdPt", "space_group": "Amm2", "property": "Bader charges", "method": {"name": "r²SCAN, with Bader's analysis of the density", "program": "our DFT code", "known_error": "In our tests on over 100 crystals, our DFT code's and VASP's mean charges of an element differed by 0.01 e in the median, and by about 0.3 e at most, in perchlorates, where our DFT code's match a calculation with all the electrons."}, "notes": ["A Bader charge is not an oxidation state: in a salt it's usually smaller, and in an alloy it also counts how the atoms share the space.", "Our own script averages the atoms' charges, and gives any maximum of the density on a bond between two like atoms of a non-metal or metalloid to those atoms.", "Electrons between the atoms, as in an electride, count as an atom's unless the density has a maximum there.", "The values leave out spin–orbit coupling."], "structure": {"cell": {"a": 4.568, "b": 3.842, "c": 10.829}, "sites": [["La", "2a", 0, 0, 0], ["Y", "2b", 0.5, 0, 0.2724], ["Pd", "2b", 0.5, 0, 0.5529], ["Pt", "2a", 0, 0, 0.7273]], "relaxed_in": "r²SCAN", "starting_structure": "a calculated one from the Alexandria database"}, "values": {"mean_charges_e": {"La": 1.42, "Y": 1.71, "Pd": -1.36, "Pt": -1.77}, "mean_basin_volumes_Å3": {"La": 21.8, "Y": 16.2, "Pd": 26.7, "Pt": 30.2}}, "ground_state": {"method": "r²SCAN", "program": "our DFT code", "energy_above_hull_meV_per_atom": 20, "magnetic_order": "none"}, "run_times": {"this_property": ["Our DFT code, r²SCAN single point with Bader charges (4 atoms, 2,160 k-points): 46 s on 4 vCPUs (AMD EPYC)."]}}